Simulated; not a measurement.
{"formula": "Sr2Pd2Ag", "space_group": "C2/c", "property": "electric field gradients and quadrupole couplings", "method": {"name": "r²SCAN", "program": "our DFT code", "known_error": "In our tests on 74 crystals, 83 quadrupole couplings of various elements lay typically 10% from the measured ones, and within 25% four times in five, though small ones can be far off."}, "notes": ["The gradients are for atoms at rest. Vzz is the tensor's principal value of largest size. A coupling is the size of eQVzz/h, for the isotope's tabulated quadrupole moment Q (Stone, IAEA, INDC(NDS)-0833, 2021).", "The gradient at Pd is what is left of large parts that cancel. In our repeats of gradients over 0.3 × 10²¹ V/m² that passed our other checks, our DFT code's and VASP's sizes differed by over a quarter at 3 of 36 sites of Pd and 12 of 55 of Pt."], "caution": "Some of these results are doubtful; see the notes after them.", "structure": {"cell": {"a": 10.158, "b": 5.832, "c": 8.507, "beta": 104.6}, "sites": [["Sr", "8f", 0.1494, 0.1447, 0.1505], ["Pd", "8f", 0.1325, 0.3645, 0.5028], ["Ag", "4e", 0, 0.6516, 0.25]], "relaxed_in": "r²SCAN", "starting_structure": "a calculated one from the Open Quantum Materials Database"}, "values": {"sites": {"Sr": {"Vzz_1e21_V_per_m2": 5.09, "asymmetry": 0.44, "isotope": "87Sr", "quadrupole_coupling_size_MHz": 37.5, "highest_NQR_line_MHz": 6.16}, "Pd": {"Vzz_1e21_V_per_m2": 11.8, "asymmetry": 0.78, "Vzz_axis": "at 90° to its shortest bond (to Pd)", "isotope": "105Pd", "quadrupole_coupling_size_MHz": 188, "highest_NQR_line_MHz": 51.5}, "Ag": {"Vzz_1e21_V_per_m2": -8.91, "asymmetry": 0.18}}}, "ground_state": {"method": "r²SCAN", "program": "our DFT code", "energy_above_hull_meV_per_atom": 9, "magnetic_order": "none"}, "notes_on_the_results": {"notes": ["By Löwdin's projections, Pd's d orbitals hold 9.47 electrons, and dxy + dx²−y² − (dxz + dyz)/2 − dz² is −0.02, with z along the axis of Vzz. These counts move charge from anions to cations, so they compare only between sites with like neighbours, and to about 0.03 electron. A positive imbalance makes Vzz more positive, but uneven p orbitals, which aren't counted, often outweigh it.", "At Sr and Ag, a coarser mesh of k-points may change the gradient by up to a quarter, or by 0.04 × 10²¹ V/m² where it is small.", "The remaining notes are on the crystal's structure and ground state.", "The crystal lies 9 meV per atom above another structure of this formula, one built by analogy with a form of Ca₂Pd₂Ag, in space group Immm."]}, "run_times": {"this_property": ["Our DFT code, r²SCAN single point with electric field gradients, 2 runs (10 atoms): 23 s (810 k-points) and 40 s (1,600 k-points) on 16 vCPUs (AMD EPYC).", "Our DFT code, r²SCAN single point (10 atoms, 405 k-points): 19 s on 16 vCPUs (AMD EPYC).", "Together these used 22 vCPU-minutes."]}}